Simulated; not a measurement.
{"formula": "Tl3PaI2Cl6", "space_group": "C2/m", "property": "electric field gradients and quadrupole couplings", "method": {"name": "r²SCAN+rVV10", "program": "dft", "known_error": "In our tests on 74 crystals, 83 quadrupole couplings of various elements lay typically 10% from the measured ones, and within 25% four times in five, though small ones can be far off."}, "notes": ["The gradients are for atoms at rest. Vzz is the tensor's principal value of largest size. A coupling is the size of eQVzz/h, for the isotope's tabulated quadrupole moment Q (Stone, IAEA, INDC(NDS)-0833, 2021). A site's number counts its element's sites in the structure's order.", "Spin–orbit coupling is left out, which can move the gradients at and beside Tl, Pa and I. In our tests it moved some heavy elements' by next to nothing, and Bi's in Bi₂Se₃ by over half.", "We haven't compared a gradient at Tl1 and Tl2 with measurement, so the known error doesn't cover it.", "The remaining notes are on the crystal's structure and ground state.", "Few compounds of Pa have been made, so a missing competing phase is likelier than usual.", "The ground state's two gaps alone don't show whether spin–orbit coupling has inverted the bands.", "Where empty 5f levels set the gap, that in r²SCAN+rVV10 can be far narrower than a hybrid functional's, and we haven't tested it against measurement.", "With spin–orbit coupling a gap in r²SCAN+rVV10 is usually too narrow, unless the bands are inverted, so it needn't be nearer the real one than the gap without."], "structure": {"cell": {"a": 17.195, "b": 8.799, "c": 5.681, "beta": 90.74}, "sites": [["Tl", "2a", 0, 0, 0], ["Tl", "4f", 0.25, 0.25, 0.5], ["Pa", "2d", 0, 0.5, 0.5], ["I", "4i", 0.1943, 0, 0.9267], ["Cl", "4i", 0.3797, 0, 0.2377], ["Cl", "8j", 0.0685, 0.2913, 0.2659]], "relaxed_in": "r²SCAN+rVV10", "starting_structure": "a calculated one from the Alexandria database"}, "values": {"sites": {"Tl1": {"Vzz_1e21_V_per_m2": -22.9, "asymmetry": 0.46}, "Tl2": {"Vzz_1e21_V_per_m2": -21.3, "asymmetry": 0.14}, "Pa": {"Vzz_1e21_V_per_m2": null}, "I": {"Vzz_1e21_V_per_m2": 8.5, "asymmetry": 0.24, "isotope": "127I", "quadrupole_coupling_size_MHz": 141, "highest_NQR_line_MHz": 42.0}, "Cl1": {"Vzz_1e21_V_per_m2": 2.95, "asymmetry": 0.2, "Vzz_axis": "at 14° to its shortest bond (to Pa)", "isotope": "35Cl", "quadrupole_coupling_size_MHz": 5.84, "highest_NQR_line_MHz": 2.94}, "Cl2": {"Vzz_1e21_V_per_m2": 3.71, "asymmetry": 0.63, "Vzz_axis": "towards a neighbouring Pa", "isotope": "35Cl", "quadrupole_coupling_size_MHz": 7.34, "highest_NQR_line_MHz": 3.9}}}, "ground_state": {"method": "r²SCAN+rVV10", "program": "dft", "energy_above_hull_meV_per_atom": 57, "magnetic_order": "none"}, "notes_on_the_results": {"notes": ["In 10²¹ V/m², Vzz comes out as +19.4 (asymmetry 0.63) at Pa. That isn't given as a value, since this run lacks the harder PAW data that we use for that element.", "By Löwdin's projections, Cl1's p orbital along the axis of Vzz holds 1.68 electrons, and the two across it 1.78 each on average; Cl2's p orbital along the axis of Vzz holds 1.68 electrons, and the two across it 1.79 each on average. These counts move charge from anions to cations, so they compare only between sites with like neighbours, and to about 0.03 electron. In our tests an imbalance of under 0.2 electron followed the gradient poorly."]}, "run_times": {"this_property": ["r²SCAN+rVV10 single point with electric field gradients (12 atoms, 120 k-points): 22 s on 16 vCPUs (Intel Xeon).", "r²SCAN+rVV10 single point (12 atoms, 120 k-points): 34 s on 16 vCPUs (Intel Xeon).", "Together these used 15 vCPU-minutes."]}}